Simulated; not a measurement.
{"title": "The residual resistivity of Al2Lu (C15) with a long-range order of 0.01", "composition, at.%": {"Lu": 33.3, "Al": 66.7}, "the perfect crystal": "Al2Lu (C15), Fd-3m (227)", "series": ["The residual resistivity of Al2Lu (C15) as it loses its order", "The residual resistivity of aluminides with a long-range order of about 0"], "method": "The Kubo–Greenwood formula, summed by our own script on the levels and velocities of plane-wave PAW DFT in VASP 6.6.1, in r²SCAN, PBEsol and LDA, all on structures that PBEsol relaxed at 400 eV on 2×2×2 k-points. Each method has one self-consistent run on each cell, on 8 other inequivalent k-points, at 400 eV, with a Gaussian smearing of 0.1 eV and the PBE PAW datasets Al and Lu_3. The runs have no spin, and no moments were tried. A periodic cell conducts perfectly by itself, so each one's conductivity, as a mean over directions, was summed with an added scattering rate η of 0.1 to 0.5 eV (a Lorentzian's half width), and fitted to 1/(ρ + aη) + cη. The result is the cells' mean ρ, and the extrapolation is our own. The atoms are at rest, so it leaves out phonons, as well as grain boundaries, surfaces, spin–orbit coupling and localisation beyond the cell.", "structures found by": "Three supercells of different shapes each had 68 Lu and 136 Al sites. In each, 45 random atoms of each element swapped places. The long-range order is 1 less the shares of each element's sites that hold the other, so that 0 is random. Each cell was shaken and relaxed on the learned potential PET-MAD, and PBEsol then relaxed its atoms and its cell. The disorder is frozen in, and wasn't annealed. We didn't calculate whether the crystal would hold so much, or would hold it in this form, so a real film may instead have other defects, clusters or a second phase.", "our tests": "We compared about 680 of our results with about 3 defects for each 100 sites, in PBEsol, with the dilute limit by another method and program, which they needn't match exactly. In hosts with ample carriers, about 530 defects with no spin gave a median of 0.99 times that limit, with four fifths between 0.78 and 1.22 times, and all between 0.3 and 2.5. Another 70 weak scatterers, whose limit is under 5 µΩ·cm, gave 0.8 to 2.3 times, and 34 that were run with spin 0.2 to 1.9. In semimetals and other hosts with few carriers, 46 gave 0.1 to 3.3 times. That leaves out the cases that we call unresolved and ten whose guests lay in another place, and no larger amount was compared. The functionals share these errors, so their spread is no bound on them.", "lab check": "This method narrowly passed its lab check on crystals. r²SCAN (or PBEsol, for three with moments) was off by a factor of 1.32 on average, where our limit for passing is 1.35, against the measured residual resistivities of 21 crystals with 2 to 26% of vacancies or solutes. It gave 0.6 to 1.3 times the measured value, but 3.5 times for one nitride whose perfect crystal is unstable. It put in the right order all ten pairs that differ only in amount, and whose measured values differ by over 20%. None had interstitials or exchanged atoms, and none was of NiAl, TiN, Ru, Mo, Rh or Ir.", "doubts": ["Some of these results are doubtful; see the notes after them."], "results": {"r²SCAN": {"the residual resistivity, in µΩ·cm": 126, "the same from each cell alone, µΩ·cm": [117, 135, 125], "the same from η of 0.2 to 0.6 eV, µΩ·cm": 127, "states at the Fermi level, per eV and atom": 0.52, "the perfect crystal's states there": 0.58, "energy over the perfect crystal, eV per atom": 0.294}, "PBEsol": {"the residual resistivity, in µΩ·cm": 122, "the same from each cell alone, µΩ·cm": [113, 130, 123], "the same from η of 0.2 to 0.6 eV, µΩ·cm": 123, "states at the Fermi level, per eV and atom": 0.57, "the perfect crystal's states there": 0.66, "energy over the perfect crystal, eV per atom": 0.267}, "LDA": {"the residual resistivity, in µΩ·cm": 123, "the same from each cell alone, µΩ·cm": [115, 131, 124], "the same from η of 0.2 to 0.6 eV, µΩ·cm": 124, "states at the Fermi level, per eV and atom": 0.58, "the perfect crystal's states there": 0.68, "energy over the perfect crystal, eV per atom": 0.268}}, "the methods' range, as % of their mean": 3, "each element's rough share of the states at the Fermi level within the atoms' spheres, in r²SCAN, %": {"Lu": 79, "Al": 21}, "the relaxed cells, in PBEsol": {"density, g/cm³": 6.24, "the perfect crystal's density, g/cm³": 6.68, "swelling over the perfect crystal with as many sites, % by volume (unsure by 0.5 points or more)": 7.1, "the largest principal strain of any cell against the perfect crystal, at equal volumes, % (unsure by up to 2 points)": 6.8, "rms move of the atoms from their sites, Å": 1.3, "shortest and typical distance from an atom of the first element to the nearest of the second, Å": {"Lu–Lu": [2.99, 3.29], "Lu–Al": [2.75, 2.91], "Al–Al": [2.51, 2.65]}}, "the first cell": {"vectors, Å": [[3.719, -11.097, 7.759], [-12.163, -7.676, -3.793], [8.488, -7.632, -16.397]], "atoms, Å": [["Al", -0.05, -15.21, -17.58], ["Al", 4.35, -9.66, -10.95], ["Al", 3.29, -9.93, -13.57], ["Al", 5.07, -12.4, -10.26], ["Al", 5.49, -11.55, -12.71], ["Al", 3.71, -10.26, -16.35], ["Al", -2.81, -13.42, -14.35], ["Al", -4.36, -13.78, -16.89], ["Al", 6.29, -7.92, -11.65], ["Al", 3.56, -12.74, -6.36], ["Al", 3.07, -13.64, -8.88], ["Al", 7.38, -13.24, -11.03], ["Al", -2.73, -18.08, -11.02], ["Al", 7.05, -10.31, -10.63], ["Al", 8.34, -11.39, -12.81], ["Al", -0.24, -17.13, -14.7], ["Al", 1.49, -14.07, -12.2], ["Al", 2.03, -16.26, -13.44], ["Al", -0.09, -22.36, -8.54], ["Al", 1.63, -6.8, -10.35], ["Al", 1.68, -16.57, -4.68], ["Al", 2.53, -18.42, -2.93], ["Al", 4.62, -18.28, -5.3], ["Al", 3.88, -18.07, -8.35], ["Al", 6.29, -16.34, -6.12], ["Al", -2.75, -21.79, -8.1], ["Al", 7.9, -14.23, -6.56], ["Al", 7.4, -15.85, -3.45], ["Al", 9.03, -16.49, -5.53], ["Al", 8.84, -14.24, -9.13], ["Al", -0.06, -18.02, -10.0], ["Al", -2.7, -14.26, -10.42], ["Al", -0.39, -11.01, -9.46], ["Al", 0.34, -9.61, -11.85], ["Al", 1.88, -9.37, -9.59], ["Al", 4.34, -7.13, -9.66], ["Al", 2.84, -8.3, -7.28], ["Al", 5.57, -9.22, -8.49], ["Al", 3.64, -7.4, -12.4], ["Al", -2.31, -9.77, -10.84], ["Al", -2.51, -17.69, -5.82], ["Al", -1.07, -13.69, -2.12], ["Al", -1.69, -16.63, -1.83], ["Al", 0.72, -15.92, -2.34], ["Al", 0.97, -13.87, -6.46], ["Al", 4.83, -11.81, -3.37], ["Al", 5.6, -13.79, -5.11], ["Al", 3.76, -11.03, -8.43], ["Al", -4.92, -16.85, -10.19], ["Al", -3.81, -15.35, -6.26], ["Al", -4.5, -14.12, -8.57], ["Al", -5.84, -16.2, -7.85], ["Al", 3.25, -16.21, -1.41], ["Al", 4.07, -14.51, 0.61], ["Al", 1.64, -13.87, -0.59], ["Al", -1.47, -5.22, -6.55], ["Al", 2.2, -5.74, -7.95], ["Al", 4.3, -15.93, -3.98], ["Al", -3.47, -18.42, -3.26], ["Al", -5.6, -20.2, -3.61], ["Al", -4.46, -11.8, -7.18], ["Al", -1.86, -10.05, -7.05], ["Al", 0.55, -6.55, -2.92], ["Al", -0.4, -9.11, -2.65], ["Al", 1.05, -8.77, -5.11], ["Al", 1.02, -6.16, -5.59], ["Al", 2.89, -4.82, -3.06], ["Al", -6.77, -12.69, -8.56], ["Al", 4.53, -4.5, -8.35], ["Al", -6.62, -9.86, -10.18], ["Al", -2.21, -18.97, -0.55], ["Al", -4.26, -9.13, -6.12], ["Al", -4.17, -9.75, -8.83], ["Al", -3.01, -14.58, -0.48], ["Al", 1.08, -11.06, 0.62], ["Al", -1.74, -11.1, -1.56], ["Al", 0.82, -11.66, -1.9], ["Al", 2.28, -10.71, -3.8], ["Al", 2.51, -6.56, -1.05], ["Al", 1.71, -9.08, -1.04], ["Al", 4.07, -8.95, -2.45], ["Al", 3.49, -7.18, -4.55], ["Al", -3.33, -9.93, -3.51], ["Al", -5.41, -11.28, -4.66], ["Al", -3.36, -13.05, -4.98], ["Al", -4.83, -19.73, -1.04], ["Al", -5.2, -6.61, -5.89], ["Al", -2.49, -15.16, 2.14], ["Al", -1.89, -14.38, 4.95], ["Al", -0.43, -15.34, 0.34], ["Al", 1.69, -13.23, 2.16], ["Al", -6.68, -17.88, 0.02], ["Al", 3.37, -10.28, 2.02], ["Al", 3.38, -11.88, 4.47], ["Al", 4.7, -12.55, 2.22], ["Al", -6.06, -17.81, -2.58], ["Al", -4.66, -12.72, 0.89], ["Al", -5.61, -14.81, -0.86], ["Al", -5.0, -15.92, 1.68], ["Al", -4.11, -17.05, -0.71], ["Al", -2.97, -6.95, 1.08], ["Al", -4.35, -5.11, -1.22], ["Al", -2.62, -7.93, -1.5], ["Al", -4.57, -7.37, -3.2], ["Al", -1.79, -5.23, -2.12], ["Al", 8.73, -9.79, -14.85], ["Al", -0.48, -1.19, -0.67], ["Al", -10.01, -9.78, -6.84], ["Al", -4.45, -18.56, 1.5], ["Al", -6.53, -8.67, -4.66], ["Al", -8.03, -15.5, -0.26], ["Al", -6.83, -14.08, 1.95], ["Al", 5.4, -17.26, -10.65], ["Al", 3.49, -18.81, -11.18], ["Al", -1.97, -11.72, 4.17], ["Al", -3.86, -10.26, -0.27], ["Al", 7.57, -14.11, -13.71], ["Al", -0.45, -6.59, -0.15], ["Al", 1.09, -5.03, 1.47], ["Al", -6.33, -10.47, 0.86], ["Al", 0.1, -19.72, -15.19], ["Al", -7.28, -12.74, -1.09], ["Al", 5.19, -20.26, -9.85], ["Al", 8.13, -16.72, -8.24], ["Al", 7.58, -18.87, -9.79], ["Al", 6.51, -18.79, -7.35], ["Al", 10.04, -17.94, -9.8], ["Al", 0.43, -10.9, 3.11], ["Al", 2.19, -9.3, 4.32], ["Al", -0.7, -21.69, -13.28], ["Al", -1.38, -23.85, -11.6], ["Al", -2.93, -14.7, -18.85], ["Al", -1.71, -13.19, -16.82], ["Al", 1.04, -11.56, -13.66], ["Al", 4.41, -20.48, -7.35], ["Al", -1.29, -11.27, -14.86], ["Lu", 3.4, -12.77, -14.55], ["Lu", 5.88, -8.1, -14.8], ["Lu", -2.88, -16.09, -15.94], ["Lu", 1.09, -19.24, -12.57], ["Lu", 2.52, -16.25, -10.31], ["Lu", 3.44, -15.65, -6.74], ["Lu", 5.82, -14.96, -8.86], ["Lu", 4.8, -14.65, -12.28], ["Lu", 6.87, -11.86, -7.93], ["Lu", -2.39, -19.03, -13.82], ["Lu", 0.03, -14.18, -14.75], ["Lu", -0.77, -16.01, -12.04], ["Lu", 2.04, -19.36, -5.9], ["Lu", -1.52, -20.73, -10.68], ["Lu", 0.48, -16.77, -7.32], ["Lu", -1.06, -19.52, -7.62], ["Lu", 1.95, -20.27, -9.21], ["Lu", -3.98, -15.65, -12.78], ["Lu", 1.22, -10.99, -7.08], ["Lu", -1.86, -13.13, -7.53], ["Lu", 2.36, -11.72, -11.08], ["Lu", 5.44, -6.89, -6.86], ["Lu", -5.64, -12.95, -14.17], ["Lu", -0.09, -21.64, -5.56], ["Lu", -4.71, -12.0, -10.69], ["Lu", -1.24, -12.34, -11.98], ["Lu", -4.45, -19.27, -8.46], ["Lu", -1.11, -15.16, -4.77], ["Lu", 0.23, -14.12, -9.48], ["Lu", 4.44, -10.01, -5.65], ["Lu", 2.31, -13.71, -3.63], ["Lu", -2.4, -16.48, -8.58], ["Lu", -0.54, -18.71, -3.69], ["Lu", 5.59, -14.25, -1.9], ["Lu", -5.5, -17.82, -5.43], ["Lu", -3.3, -20.63, -5.4], ["Lu", -1.79, -7.58, -4.81], ["Lu", 0.0, -7.89, -7.94], ["Lu", -7.06, -10.36, -6.96], ["Lu", 2.99, -3.8, -5.84], ["Lu", -3.11, -7.06, -8.1], ["Lu", -4.07, -15.54, -3.31], ["Lu", -1.55, -12.53, 1.14], ["Lu", -0.79, -11.53, -4.47], ["Lu", -7.55, -15.47, -3.21], ["Lu", -6.47, -13.9, -5.89], ["Lu", -4.29, -12.51, -2.22], ["Lu", 0.9, -13.29, 5.32], ["Lu", -3.56, -4.67, -4.45], ["Lu", 3.66, -11.57, -0.66], ["Lu", -8.22, -11.88, -3.85], ["Lu", -6.32, -9.85, -2.11], ["Lu", -5.59, -7.64, -0.02], ["Lu", 6.47, -11.64, -15.56], ["Lu", 0.76, -3.94, -1.12], ["Lu", -0.18, -3.87, -4.18], ["Lu", -7.26, -5.97, -3.58], ["Lu", -9.49, -8.78, -3.9], ["Lu", 4.55, -17.74, -13.71], ["Lu", -1.24, -9.28, 0.88], ["Lu", 10.22, -13.81, -12.23], ["Lu", 7.88, -16.29, -11.55], ["Lu", 1.52, -8.1, 1.73], ["Lu", -9.37, -10.56, -1.02], ["Lu", -4.43, -13.6, 3.8], ["Lu", 1.35, -22.69, -11.42], ["Lu", -7.77, -17.06, 2.54], ["Lu", 1.09, -12.0, -16.92]]}, "notes_on_the_results": {"doubts": ["In the relaxation up to 89% of a cell's atoms on sites moved by over 0.6 Å, so the lattice has partly rebuilt itself, and the name says only how it began.", "A cell changed its shape by 7%, which a film's surroundings might not allow."]}, "run_times": ["relaxations with the learned potential PET-MAD, and not DFT, 4 runs (204 atoms): 35 to 287 s each on 4 vCPUs (AMD EPYC, Intel Xeon).", "PBEsol relaxation, in VASP, 4 runs (204 atoms): 754 to 7,000 s each on 32 vCPUs (AMD EPYC, Intel Xeon).", "r²SCAN single point with optical matrix elements, in VASP, 6 runs (204 atoms): 1,765 to 5,208 s each on 32 vCPUs (AMD EPYC, Intel Xeon).", "PBEsol single point with optical matrix elements, in VASP, 6 runs (204 atoms): 1,605 to 2,976 s each on 32 vCPUs (AMD EPYC, Intel Xeon).", "LDA single point with optical matrix elements, in VASP, 6 runs (204 atoms): 1,062 to 3,109 s each on 32 vCPUs (AMD EPYC)."]}